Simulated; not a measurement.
{"formula": "V13Al3", "space_group": "Amm2", "property": "plasma frequency and Fermi velocity", "method": {"name": "r²SCAN", "program": "The DFT code and BoltzTraP2 26.3.1", "known_error": "In our tests on 28 metals, its plasma frequencies missed the measured ones by 13% in the median and were mostly too high, most of all in the magnets Fe and FeSn, at 1.7 and 2.6 times the measured."}, "notes": ["BoltzTraP2 interpolated the bands from 406 irreducible k-points. The sums over the Fermi surface are at 300 K, without spin–orbit coupling. The plasma frequency is Drude's, unscreened. All electrons are taken to have one mean free path λ, which isn't calculated. Correlations that make electrons heavier are left out.", "These are the figures of the magnetic order that is given, and can change much with that order.", "The remaining notes are on the crystal's structure and ground state.", "r²SCAN can give a metal moments that are too large, or that the real one lacks, and can choose the wrong order."], "structure": {"cell": {"a": 6.088, "b": 8.543, "c": 8.501}, "sites": [["V", "2a", 0, 0, -0.0014], ["V", "2a", 0, 0, 0.4826], ["V", "2b", 0.5, 0, 0], ["V", "4c", 0.2471, 0, 0.2376], ["V", "4d", 0, 0.2417, 0.2363], ["V", "4e", 0.5, 0.2398, 0.2393], ["V", "8f", 0.2471, 0.248, 0.9917], ["Al", "2b", 0.5, 0, 0.4853], ["Al", "4c", 0.249, 0, 0.7441]], "relaxed_in": "r²SCAN", "starting_structure": "a calculated one from the Alexandria database"}, "values": {"plasma_frequency_eV": 2.75, "rms_fermi_velocity_1e5_m_per_s": 2.06, "resistivity_times_mean_free_path_1e-16_ohm_m2": 14.3, "lowest_plasma_frequency_eV": 2.21, "highest_plasma_frequency_eV": 3.43, "resistivity_times_mean_free_path_along_best_axis_1e-16_ohm_m2": 9.68, "resistivity_times_mean_free_path_along_worst_axis_1e-16_ohm_m2": 19.9, "spin_polarisation_of_current_percent": 11}, "ground_state": {"method": "r²SCAN", "program": "dft", "energy_above_hull_meV_per_atom": 87, "magnetic_order": "ferrimagnetic"}, "notes_on_the_results": {"notes": ["The plasma frequency is 3.43 eV along a, 2.45 along c and 2.21 along b, with a root mean square of 2.75.", "The resistivity times λ is 9.68 × 10⁻¹⁶ Ω m² along a, 17.9 along c and 19.9 along b, with a harmonic mean of 14.3.", "The mean plasma frequency is 2.04 eV for the majority spin and 1.84 eV for the minority spin, which add in squares. In these sums the two spins have 0.42 and 0.52 states per eV and atom, with root-mean-square velocities of 2.29 and 1.85 × 10⁵ m/s. With one relaxation time, the current's spin polarisation is 11%, in favour of the majority spin.", "The remaining notes are on the crystal's structure and ground state.", "Another structure of this formula, one built by analogy with a form of V₁₃Ga₃, in space group Amm2 too but with its atoms arranged differently, lies 60 meV per atom below the crystal."]}, "run_times": {"this_property": ["r²SCAN single point with band energies, 5 runs (16 atoms, 384 k-points, spin-polarised): from 54 s (bands at 63 k-points) to 5.2 min (bands at 406 k-points) on 16 vCPUs, summing to 11 min.", "BoltzTraP2, band interpolation and Boltzmann transport, 3 runs (16 atoms): from 6 s (27 bands, 63 irreducible k-points) to 8 s (28 bands, 406 irreducible k-points) on 4 vCPUs (Intel Xeon), summing to 20 s.", "Together these used 3.0 vCPU-hours."]}}